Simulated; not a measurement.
{"formula": "TaNbW6", "space_group": "P4/mmm", "property": "relaxed structure and formation energy", "method": {"name": "r²SCAN", "program": "dft", "known_error": "On alloys and other crystals with few anions or none in our tests, it missed measured formation enthalpies by 0.05 eV per atom and volumes by 1.5% on average. Its competing phases and elements may have used any of our builds. Put on one zero, their energies agreed within 0.13 meV per atom in nine of ten, but about one magnetic run in fifty ended in another state."}, "notes": ["A learned potential took the relaxation's first steps, and DFT finished it. No distortion of lower symmetry was looked for, except any that an order of spins or orbitals brings, so the crystal may be unstable against one.", "The values with spin–orbit coupling rest on a further run, with no atom moved. All the others leave it out.", "The hull is built from a list of measured and predicted phases of these elements, in the same method. Most of those were relaxed by a learned potential and then loosely by DFT, which in a few left the potential's cell as it was.", "In our tests the cohesive energies of 22 transition metals missed by 0.4 eV per atom on average, and a compound carries its elements' errors in proportion.", "The states at the Fermi level are averaged over about 0.1 eV.", "A label such as W1 counts that element's sites, in the structure's order.", "The formation energy is relative to bcc Ta, bcc Nb and bcc W.", "Our list of phases has no other structure of this formula, so none was compared."], "values": {"formation_energy_eV_per_atom": -0.076, "energy_above_hull_meV_per_atom": 3, "cohesive_energy_eV_per_atom": 7.85, "band_gap_eV": 0.0, "states_at_fermi_level_per_eV_per_atom": 0.39, "unenhanced_sommerfeld_coefficient_mJ_per_K2_per_mol_of_atoms": 0.91, "density_g_per_cm3": 17.52, "volume_Å3_per_atom": 16.31, "magnetic_order": "none", "formation_energy_with_spin_orbit_eV_per_atom": -0.071, "band_gap_with_spin_orbit_eV": 0.0, "states_at_fermi_level_with_spin_orbit_per_eV_per_atom": 0.38, "dimensions_of_bonding": 3, "is_polar": false, "nearest_neighbours_Å": {"Nb–W": 2.77, "Ta–W": 2.77, "W–W": 2.77}, "neighbours": {"Ta": "14 W (8 at 2.77, 2 at 3.19 and 4 at 3.20 Å)", "Nb": "14 W (8 at 2.77, 2 at 3.19 and 4 at 3.20 Å)", "W1": "8 W at 2.77 Å, 2 Ta at 3.19 Å and 4 Nb at 3.20 Å", "W2": "8 W at 2.77 Å, 2 Nb at 3.19 Å and 4 Ta at 3.20 Å", "W3": "2 Nb at 2.77 Å, 10 W (4 at 2.77, 1 at 3.19 and 5 at 3.20 Å) and 2 Ta at 2.77 Å"}, "lowest_mixture_of_other_formulas": [{"formula": "NbW3", "space_group": "Fm-3m", "share_of_atoms": 0.5, "formation_energy_eV_per_atom": -0.062, "structure_is_by_analogy": true}, {"formula": "TaW5", "space_group": "Cmmm", "share_of_atoms": 0.25, "formation_energy_eV_per_atom": -0.076, "structure_is_from": "Alexandria"}, {"formula": "TaW2", "space_group": "I4/mmm", "share_of_atoms": 0.25, "formation_energy_eV_per_atom": -0.119, "structure_is_from": "OQMD"}], "energy_above_that_mixture_meV_per_atom": 3}, "structure": {"cell": {"a": 4.52, "c": 6.386}, "sites": [["Ta", "1a", 0, 0, 0], ["Nb", "1d", 0.5, 0.5, 0.5], ["W", "1b", 0, 0, 0.5], ["W", "1c", 0.5, 0.5, 0], ["W", "4i", 0, 0.5, 0.2504]], "relaxed_in": "r²SCAN", "before_relaxation": {"source": "a calculated one from the Open Quantum Materials Database", "space_group": "P4/mmm", "cell": {"a": 4.541, "c": 6.418}, "sites": [["Ta", "1a", 0, 0, 0], ["Nb", "1d", 0.5, 0.5, 0.5], ["W", "1b", 0, 0, 0.5], ["W", "1c", 0.5, 0.5, 0], ["W", "4i", 0, 0.5, 0.2502]]}}, "notes_on_the_results": {"notes": ["The relaxed crystal is itself among the listed phases, one from OQMD.", "No lower state came from starting with parallel spins."]}, "run_times": {"relaxation_and_ground_state": ["The learned potential PET-MAD, first guess at the structure, which DFT may not use (8 atoms): 14 s on 4 vCPUs (AMD EPYC).", "r²SCAN single point, 5 runs (8 atoms): from 7 s (256 k-points, light settings) to 13 s (640 k-points) on 4 vCPUs (AMD EPYC), summing to 52 s.", "r²SCAN relaxation (8 atoms, 256 k-points, 5 steps): 14 s on 4 vCPUs (AMD EPYC).", "r²SCAN relaxation (8 atoms, 640 k-points, 5 steps): 9 s on 16 vCPUs (AMD EPYC).", "r²SCAN single point with band energies (8 atoms, 360 k-points, bands at 186 k-points): 22 s on 4 vCPUs (AMD EPYC).", "r²SCAN single point with density of states (8 atoms, 245 k-points, 1,960-point k-mesh for the density of states): 16 s on 4 vCPUs (AMD EPYC).", "r²SCAN+SOC single point with density of states (8 atoms, 245 k-points, 1,960-point k-mesh for the density of states): 21 s on 16 vCPUs (AMD EPYC).", "Together these used 16 vCPU-minutes."]}}